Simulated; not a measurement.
{"formula": "Sc3CoCu2", "space_group": "Cmmm", "property": "plasma frequency and Fermi velocity", "method": {"name": "r²SCAN", "program": "The DFT code and BoltzTraP2 26.3.1", "known_error": "In our tests on 28 metals, its plasma frequencies missed the measured ones by 13% in the median and were mostly too high, most of all in the magnets Fe and FeSn, at 1.7 and 2.6 times the measured."}, "notes": ["BoltzTraP2 interpolated the bands from 1232 irreducible k-points. The sums over the Fermi surface are at 300 K, without spin–orbit coupling. The plasma frequency is Drude's, unscreened. All electrons are taken to have one mean free path λ, which isn't calculated. Correlations that make electrons heavier are left out.", "These are the figures of the magnetic order that is given, and can change much with that order.", "The remaining notes are on the crystal's structure and ground state.", "r²SCAN puts the magnetic metals Cr, Fe and Co too low in energy beside many of their compounds, so one that has been made can seem unstable, most of all where that element is among its competing phases.", "r²SCAN can give a metal moments that are too large, or that the real one lacks, and can choose the wrong order."], "structure": {"cell": {"a": 4.551, "b": 13.616, "c": 3.2}, "sites": [["Sc", "2a", 0, 0, 0], ["Sc", "4i", 0, 0.3382, 0], ["Co", "2c", 0.5, 0, 0.5], ["Cu", "4j", 0, 0.164, 0.5]], "relaxed_in": "r²SCAN", "starting_structure": "a calculated one from the Alexandria database"}, "values": {"plasma_frequency_eV": 3.95, "rms_fermi_velocity_1e5_m_per_s": 3.97, "resistivity_times_mean_free_path_1e-16_ohm_m2": 13.5, "lowest_plasma_frequency_eV": 2.94, "highest_plasma_frequency_eV": 4.79, "resistivity_times_mean_free_path_along_best_axis_1e-16_ohm_m2": 10.1, "resistivity_times_mean_free_path_along_worst_axis_1e-16_ohm_m2": 21.0}, "ground_state": {"method": "r²SCAN", "program": "dft", "energy_above_hull_meV_per_atom": 11, "magnetic_order": "antiferromagnetic"}, "notes_on_the_results": {"notes": ["The plasma frequency is 4.79 eV along c, 3.89 along a and 2.94 along b, with a root mean square of 3.95. On their own k-mesh, these sums have 0.62 states per eV and atom at the Fermi level.", "The resistivity times λ is 10.1 × 10⁻¹⁶ Ω m² along c, 13.0 along a and 21.0 along b, with a harmonic mean of 13.5.", "The remaining notes are on the crystal's structure and ground state.", "The crystal lies 11 meV per atom above another structure of this formula, one from OQMD in space group P4/mmm."]}, "run_times": {"this_property": ["r²SCAN single point with band energies, 10 runs (12 atoms, 432 k-points, spin-polarised): from 21 s (bands at 88 k-points) to 2.2 min (bands at 320 k-points) on 16 vCPUs, summing to 8.2 min.", "BoltzTraP2, band interpolation and Boltzmann transport, 4 runs (12 atoms): from 5 s (18 bands, 198 irreducible k-points) to 12 s (18 bands, 1,232 irreducible k-points) on 4 vCPUs (AMD EPYC), summing to 30 s.", "Together these used 2.2 vCPU-hours."]}}